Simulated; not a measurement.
{"formula": "ScHfFeNi", "space_group": "P4mm", "property": "magnetic ground state among collinear orders", "method": {"name": "r²SCAN", "program": "dft", "known_error": "On metals of V to Ni other than oxides and halides in our tests, it told rightly whether a magnet has a net moment or is an antiferromagnet in 82 of 96, made strong magnets' net moments 14% too large on average, and gave moments to 13 of 22 that have no magnetic order. Its competing phases and elements may have used any of our builds. Put on one zero, their energies agreed within 0.13 meV per atom in nine of ten, but about one magnetic run in fifty ended in another state."}, "notes": ["The moments are spins alone, and a site's is that within a sphere whose radius is about 0.4 of its atom's shortest bond.", "The values with spin–orbit coupling rest on a further run, with no atom moved and the spins started along c. All the others leave it out.", "r²SCAN puts the magnetic metals Cr, Fe and Co too low in energy beside many of their compounds, so one that has been made can seem unstable, most of all where that element is among its competing phases.", "Plain r²SCAN's moments in the antiferromagnetic metals that we tested were about right where the measured ones are large, but 1 to 2 μB too high where those are about 2 μB or less. Plain r²SCAN also gives moments, small or large, to many metals that have no magnetic order."], "caution": "Some of these results are doubtful; see the notes after them.", "values": {"magnetic_order": "antiferromagnetic", "kind_of_order_is_decided_in_this_method": true, "net_moment_μB_per_formula_unit": 0.0, "site_moments_μB": {"Sc": [0.17, -0.17, 0.0], "Hf": [0.16, -0.16, 0.0], "Fe": [1.16, -1.16], "Ni": [0.21, -0.21]}, "with_spin_orbit": {"sizes_of_spin_moments_μB": {"Sc": {"from": 0.0, "to": 0.17}, "Hf": {"from": 0.0, "to": 0.15}, "Fe": 1.13, "Ni": 0.19}}, "without_it_on_the_same_k_points": {"sizes_of_spin_moments_μB": {"Sc": {"from": 0.0, "to": 0.17}, "Hf": {"from": 0.0, "to": 0.16}, "Fe": 1.13, "Ni": 0.2}}, "list_of_orders": [{"order": "the ground state's order (spins opposed in 1/4 of the Fe–Fe pairs at 3.16 Å, half at 4.47 Å and none at 6.27 Å)", "energy_meV_per_magnetic_atom": -1.8}, {"order": "parallel spins", "energy_meV_per_magnetic_atom": 0}, {"order": "spins opposed in half of the Fe–Fe pairs at 3.16 Å, all at 4.47 Å and none at 6.27 Å", "energy_meV_per_magnetic_atom": 5.0}, {"order": "spins opposed in all of the Fe–Fe pairs at 3.16 Å, none at 4.47 Å and none at 6.27 Å (0.8 μB on Fe)", "energy_meV_per_magnetic_atom": 36}]}, "structure": {"cell": {"a": 3.154, "c": 6.284}, "sites": [["Sc", "1a", 0, 0, 0], ["Hf", "1a", 0, 0, 0.4903], ["Fe", "1b", 0.5, 0.5, 0.2584], ["Ni", "1b", 0.5, 0.5, 0.7383]], "relaxed_in": "r²SCAN", "starting_structure": "a calculated one from the Alexandria database"}, "ground_state": {"method": "r²SCAN", "program": "dft", "energy_above_hull_meV_per_atom": 96}, "notes_on_the_results": {"notes": ["By their coarse meshes of k-points, the list's energies can be several meV off.", "Spins are opposed in 1/4 of the Fe–Fe pairs at 3.15 Å and in half at 4.46 Å. The spins form (100) layers 3.2 Å apart, two up and two down.", "This is the lowest state found from 13 collinear starts. The list's distances and energies, per Fe, are from rougher runs with fewer k-points, on the structure relaxed from parallel spins. With the two compared states relaxed and with the full k-points, this state lies 5.1 meV per Fe below parallel spins. The list leaves out further states, from +54 up.", "By our own fit to the orders' energies, the couplings compete. So a non-collinear order, which this search leaves out, may be lower.", "In its magnetic order, a distortion strains the crystal by up to 0.6%, which is averaged out in the structure that is given."]}}